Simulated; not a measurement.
{"formula": "Mn2Ni5Zn2", "space_group": "C2/m", "property": "orbital make-up of the electronic states", "method": {"name": "r²SCAN, with Löwdin's projections of the states", "program": "our DFT code", "known_error": "In our tests on 61 crystals, our DFT code and VASP agreed within 0.05 eV on a centre and 1 point on a share nine times in ten, but another choice of orbitals often changes a share by 10 to 60% of itself, and typically moves a centre by 0.1 eV, or by 0.3 for an early metal's d and 0.7 for a metal's p."}, "notes": ["Our DFT code projects the states on free atoms' orbitals, made orthogonal by Löwdin's method, and our own script averages over energy, so counts and shares are approximate.", "A shell's centre is the mean energy of the middle 80% of its filled states, over all its element's atoms, and its marks are the means around their 10% and 90% points. Its count includes its share of the bonds, so a formally empty shell has one too.", "In our tests against measurement (in arXiv:1505.05245 and arXiv:2007.11150), r²SCAN put the d states of Zn and Cd 1.6 to 3.2 eV too high.", "Energies are from the Fermi level, and states are counted down to −12 eV, or −17 for Zn 3d. A shell may have gaps between its marks, so its centre is a mean and needn't be a level. Weight in a distant band can pull a mark far out, and the centre too.", "Densities of states are of both spins, and are converged to about 5%, except beside narrow peaks and in dips. Those at the Fermi level are averaged over about 0.1 eV, so beside a steep edge they take in its tail.", "The rest of the states lies in shells that aren't named, such as most elements' outer s, or in no orbital, as between the atoms. Most metals' empty p shells aren't projected on, so their neighbours' counts and shares take in part of that weight.", "The remaining notes are on the crystal's structure and ground state.", "r²SCAN can give a metal moments that are too large, or that the real one lacks, and can choose the wrong order."], "values": {"filled_shells": {"Mn 3d": {"electrons_per_atom": 5.7, "centre_eV": -2.8, "lower_mark_eV": -4.6, "upper_mark_eV": -1.1}, "Ni 3d": {"electrons_per_atom": 8.9, "centre_eV": -2.08, "lower_mark_eV": -3.8, "upper_mark_eV": -0.8}, "Zn 3d": {"electrons_per_atom": 10.0, "centre_eV": -7.5, "lower_mark_eV": -7.9, "upper_mark_eV": -6.8}}, "states_at_the_fermi_level_per_eV_per_atom": 0.4, "mean_states_per_eV_per_atom_in_ranges_from_the_fermi_level": {"−1.5 to 0 eV": 1.3, "−0.3 to 0 eV": 0.55, "0 to 0.3 eV": 0.47, "0 to 1.5 eV": 0.46}, "shares_at_the_fermi_level_percent": {"Ni 3d": 62, "Mn 3d": 14, "the rest": 24}, "states_at_the_fermi_level_per_eV_per_atom_of_its_element": {"Mn 3d": 0.24, "Ni 3d": 0.44, "Zn 3d": 0.007}}, "structure": {"cell": {"a": 12.153, "b": 2.913, "c": 6.432, "beta": 111.24}, "sites": [["Mn", "4i", 0.4393, 0, 0.6589], ["Ni", "2a", 0, 0, 0], ["Ni", "4i", 0.1094, 0, 0.6761], ["Ni", "4i", 0.2248, 0, 0.3376], ["Zn", "4i", 0.3348, 0, 0.9906]], "relaxed_in": "r²SCAN", "starting_structure": "a calculated one from the Alexandria database"}, "ground_state": {"method": "r²SCAN", "program": "our DFT code", "energy_above_hull_meV_per_atom": 89, "magnetic_order": "antiferromagnetic"}, "notes_on_the_results": {"notes": ["Within 1.5 eV of the Fermi level the density of states, per eV and atom and averaged over about 0.1 eV, is highest (2.21) at the lower end of that range. Within 1.5 eV of the Fermi level it is lowest (0.37) at +1.05 eV."]}, "run_times": {"this_property": ["Our DFT code, r²SCAN single point with density of states (18 atoms, 288 k-points, 1,452-point k-mesh for the density of states, spin-polarised): 3.8 min on 16 vCPUs (Intel Xeon)."]}}